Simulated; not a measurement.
{"material": "amorphous Ta₀.₈Y₀.₂O₂.₃ on GaN", "family": "amorphous insulators on GaN and silicon carbide", "design": {"channel": "GaN", "host": "Ta", "guest": "Y", "share": 0.2, "nitrogen": 0}, "what": "one periodic stack of amorphous Ta₀.₈Y₀.₂O₂.₃ and GaN(0001), with two interfaces", "formula": "Ga120Ta24Y6H18N120O78", "method": "Quenched from the melt with the learned potential PET-MAD, and partly relaxed in r²SCAN with the channel's inner planes held. The barriers use this stack's line-up, HSE06 edges for the channel, and dielectric-dependent PBE0 edges for the vibrating glass. The channel is two mirrored halves, whose backs are capped with hydrogen and face each other across a gap.", "check_against_measurements": {"summary": "Barriers for holes were compared with 18 photoemission values from three groups, mostly of simple oxides on GaN. A change of insulator within one group's values was 0.63 eV off, against 1.03 eV for predicting no change, but among the metal oxides alone it was hardly better than predicting no change. Barriers for electrons failed the same check (1.6 eV off, no better than no change), and oxynitrides, the interface's own dipole and the other properties are unchecked.", "properties": {"barrier for holes": {"bar": "missed, with an error in a change of 0.63 eV, where 0.5 was allowed and predicting no change gives 1.03", "least_change_taken_as_resolved": "0.65 eV"}}, "failed": {"barrier for electrons": "an error in a change of 1.63 eV, against a bar of 0.50 and 1.60 for predicting no change"}}, "known_limit": "Against 12 measured cases on GaN and SiC, ten of this method's conduction edges were within about 0.8 eV, as often high as low. MgO's was about 3 eV too low, and that of an oxide of Al and Ti 1.5 eV too high. So a change in the barrier for electrons between insulators was no better than predicting none.", "caveats": ["By our own rule, a cell is partly crystallised if its cations' strongest Bragg peak is over half a perfect crystal's. Glassy ones have 0.15 to 0.4 of it, and some lie between.", "The hybrid's gaps of these glasses can miss those of real films by about 2 eV either way. Silica's is 9.9 eV against a measured 8.9 (Afanas'ev and Stesmans, 2000), and MgO's barriers on GaN are 2.3 eV for holes and 0.1 for electrons, against a measured 1.2 and 2.8 (Supardan and colleagues, 2019)."], "against_photoemission": "This very pair wasn't compared. In the check's Ta₂O₅ on GaN, the insulator's conduction edge over the channel's valence edge is 0.78 eV above one group's measured value, and the barrier for holes is 0.44 eV above one group's measured value. This design may miss by another amount.", "quench_ps": 13.8, "partly_crystallised": false, "strongest_bragg_peak_of_the_cations": 0.491, "barriers_ev": {"electrons": 1.149, "holes": 1.264}, "r2scan_gap_at_one_k_point_ev": 2.247, "largest_force_left_ev_angstrom": 0.094, "structure_from_learned_potential": {"lattice_angstrom": [[9.567, 5.524, 0.0], [-9.567, 5.524, 0.0], [0.0, 0.0, 45.989]], "sites_fractional": [["Ga", 0.0013, 0.5002, 0.6095], ["Ga", 0.1679, 0.832, 0.6079], ["Ga", 0.0001, 0.0011, 0.6089], ["Ga", 0.1625, 0.3302, 0.6134], ["Ga", 0.336, 0.6687, 0.6106], ["Ga", 0.3344, 0.1652, 0.6093], ["Ga", 0.5018, 0.5003, 0.6103], ["Ga", 0.6688, 0.836, 0.6098], ["Ga", 0.5033, 0.0024, 0.61], ["Ga", 0.6696, 0.3352, 0.612], ["Ga", 0.8319, 0.6669, 0.6096], ["Ga", 0.8301, 0.1637, 0.6102], ["N", 0.1699, 0.6664, 0.5955], ["N", 0.3347, 0.9981, 0.5955], ["N", 0.168, 0.1692, 0.5969], ["N", 0.3314, 0.4978, 0.5985], ["N", 0.5013, 0.8343, 0.5962], ["N", 0.5011, 0.3342, 0.5968], ["N", 0.6663, 0.6675, 0.5959], ["N", 0.8342, 0.9981, 0.5954], ["N", 0.6649, 0.1677, 0.5955], ["N", 0.8365, 0.5035, 0.5963], ["N", 0.0004, 0.8327, 0.5958], ["N", 0.0003, 0.3323, 0.5969], ["Ga", 0.1672, 0.6664, 0.5534], ["Ga", 0.3341, 0.9998, 0.5534], ["Ga", 0.167, 0.1677, 0.5541], ["Ga", 0.3326, 0.4992, 0.5548], ["Ga", 0.5001, 0.8337, 0.5538], ["Ga", 0.501, 0.3336, 0.5542], ["Ga", 0.6667, 0.667, 0.5537], ["Ga", 0.8331, 0.9997, 0.5534], ["Ga", 0.6664, 0.167, 0.5538], ["Ga", 0.8335, 0.5001, 0.554], ["Ga", 0.9997, 0.833, 0.5535], ["Ga", 0.0002, 0.3328, 0.5543], ["N", 0.0, 0.5, 0.5397], ["N", 0.1667, 0.8333, 0.5397], ["N", 0.0, 0.0, 0.5397], ["N", 0.1667, 0.3333, 0.5397], ["N", 0.3333, 0.6667, 0.5397], ["N", 0.3333, 0.1667, 0.5397], ["N", 0.5, 0.5, 0.5397], ["N", 0.6667, 0.8333, 0.5397], ["N", 0.5, 0.0, 0.5397], ["N", 0.6667, 0.3333, 0.5397], ["N", 0.8333, 0.6667, 0.5397], ["N", 0.8333, 0.1667, 0.5397], ["Ga", 0.0, 0.5, 0.4971], ["Ga", 0.1667, 0.8333, 0.4971], ["Ga", 0.0, 0.0, 0.4971], ["Ga", 0.1667, 0.3333, 0.4971], ["Ga", 0.3333, 0.6667, 0.4971], ["Ga", 0.3333, 0.1667, 0.4971], ["Ga", 0.5, 0.5, 0.4971], ["Ga", 0.6667, 0.8333, 0.4971], ["Ga", 0.5, 0.0, 0.4971], ["Ga", 0.6667, 0.3333, 0.4971], ["Ga", 0.8333, 0.6667, 0.4971], ["Ga", 0.8333, 0.1667, 0.4971], ["N", 0.1667, 0.6667, 0.4832], ["N", 0.3333, 1.0, 0.4832], ["N", 0.1667, 0.1667, 0.4832], ["N", 0.3333, 0.5, 0.4832], ["N", 0.5, 0.8333, 0.4832], ["N", 0.5, 0.3333, 0.4832], ["N", 0.6667, 0.6667, 0.4832], ["N", 0.8333, 1.0, 0.4832], ["N", 0.6667, 0.1667, 0.4832], ["N", 0.8333, 0.5, 0.4832], ["N", 0.0, 0.8333, 0.4832], ["N", 1.0, 0.3333, 0.4832], ["Ga", 0.1667, 0.6667, 0.4407], ["Ga", 0.3333, 1.0, 0.4407], ["Ga", 0.1667, 0.1667, 0.4407], ["Ga", 0.3333, 0.5, 0.4407], ["Ga", 0.5, 0.8333, 0.4407], ["Ga", 0.5, 0.3333, 0.4407], ["Ga", 0.6667, 0.6667, 0.4407], ["Ga", 0.8333, 1.0, 0.4407], ["Ga", 0.6667, 0.1667, 0.4407], ["Ga", 0.8333, 0.5, 0.4407], ["Ga", 0.0, 0.8333, 0.4407], ["Ga", 1.0, 0.3333, 0.4407], ["N", 0.0, 0.5, 0.4268], ["N", 0.1667, 0.8333, 0.4268], ["N", 0.0, 0.0, 0.4268], ["N", 0.1667, 0.3333, 0.4268], ["N", 0.3333, 0.6667, 0.4268], ["N", 0.3333, 0.1667, 0.4268], ["N", 0.5, 0.5, 0.4268], ["N", 0.6667, 0.8333, 0.4268], ["N", 0.5, 0.0, 0.4268], ["N", 0.6667, 0.3333, 0.4268], ["N", 0.8333, 0.6667, 0.4268], ["N", 0.8333, 0.1667, 0.4268], ["Ga", 0.0, 0.5, 0.3842], ["Ga", 0.1667, 0.8333, 0.3842], ["Ga", 0.0, 0.0, 0.3842], ["Ga", 0.1667, 0.3333, 0.3842], ["Ga", 0.3333, 0.6667, 0.3842], ["Ga", 0.3333, 0.1667, 0.3842], ["Ga", 0.5, 0.5, 0.3842], ["Ga", 0.6667, 0.8333, 0.3842], ["Ga", 0.5, 0.0, 0.3842], ["Ga", 0.6667, 0.3333, 0.3842], ["Ga", 0.8333, 0.6667, 0.3842], ["Ga", 0.8333, 0.1667, 0.3842], ["N", 0.1667, 0.6667, 0.3703], ["N", 0.3333, 1.0, 0.3703], ["N", 0.1667, 0.1667, 0.3703], ["N", 0.3333, 0.5, 0.3703], ["N", 0.5, 0.8333, 0.3703], ["N", 0.5, 0.3333, 0.3703], ["N", 0.6667, 0.6667, 0.3703], ["N", 0.8333, 1.0, 0.3703], ["N", 0.6667, 0.1667, 0.3703], ["N", 0.8333, 0.5, 0.3703], ["N", 0.0, 0.8333, 0.3703], ["N", 1.0, 0.3333, 0.3703], ["H", 0.3333, 1.0, 0.3481], ["H", 0.1667, 0.1667, 0.3481], ["H", 0.3333, 0.5, 0.3481], ["H", 0.5, 0.8333, 0.3481], ["H", 0.6667, 0.6667, 0.3481], ["H", 0.6667, 0.1667, 0.3481], ["H", 0.8333, 0.5, 0.3481], ["H", 0.0, 0.8333, 0.3481], ["H", 1.0, 0.3333, 0.3481], ["Ga", 0.997, 0.4995, 0.001], ["Ga", 0.1635, 0.8314, 0.0002], ["Ga", 0.9999, 0.9991, 0.0007], ["Ga", 0.161, 0.332, 0.9991], ["Ga", 0.3293, 0.6644, 0.0011], ["Ga", 0.3363, 0.1724, 0.9979], ["Ga", 0.4985, 0.4999, 0.9979], ["Ga", 0.668, 0.835, 0.0004], ["Ga", 0.497, 0.9971, 0.0007], ["Ga", 0.6655, 0.3358, 0.0011], ["Ga", 0.8336, 0.668, 0.0013], ["Ga", 0.8315, 0.1669, 0.9997], ["N", 0.1628, 0.6656, 0.0149], ["N", 0.3314, 0.0017, 0.0124], ["N", 0.1676, 0.1685, 0.0127], ["N", 0.3298, 0.4968, 0.0131], ["N", 0.4979, 0.8308, 0.0142], ["N", 0.4996, 0.3357, 0.0142], ["N", 0.6647, 0.6667, 0.0133], ["N", 0.8352, 0.0036, 0.0141], ["N", 0.6645, 0.1663, 0.0135], ["N", 0.8328, 0.501, 0.015], ["N", 0.9999, 0.8336, 0.0151], ["N", 0.9956, 0.3324, 0.0142], ["Ga", 0.1659, 0.6665, 0.0568], ["Ga", 0.3329, 0.0007, 0.0558], ["Ga", 0.1674, 0.1672, 0.0557], ["Ga", 0.3331, 0.4991, 0.0559], ["Ga", 0.4998, 0.8328, 0.0565], ["Ga", 0.4997, 0.3339, 0.0562], ["Ga", 0.666, 0.6661, 0.056], ["Ga", 0.8339, 0.0008, 0.0565], ["Ga", 0.6669, 0.167, 0.0563], ["Ga", 0.8336, 0.5003, 0.0569], ["Ga", 0.0001, 0.8332, 0.0569], ["Ga", 0.9995, 0.3331, 0.0565], ["N", 0.0, 0.5, 0.0704], ["N", 0.1667, 0.8333, 0.0704], ["N", 0.0, 0.0, 0.0704], ["N", 0.1667, 0.3333, 0.0704], ["N", 0.3333, 0.6667, 0.0704], ["N", 0.3333, 0.1667, 0.0704], ["N", 0.5, 0.5, 0.0704], ["N", 0.6667, 0.8333, 0.0704], ["N", 0.5, 0.0, 0.0704], ["N", 0.6667, 0.3333, 0.0704], ["N", 0.8333, 0.6667, 0.0704], ["N", 0.8333, 0.1667, 0.0704], ["Ga", 0.0, 0.5, 0.1129], ["Ga", 0.1667, 0.8333, 0.1129], ["Ga", 0.0, 0.0, 0.1129], ["Ga", 0.1667, 0.3333, 0.1129], ["Ga", 0.3333, 0.6667, 0.1129], ["Ga", 0.3333, 0.1667, 0.1129], ["Ga", 0.5, 0.5, 0.1129], ["Ga", 0.6667, 0.8333, 0.1129], ["Ga", 0.5, 0.0, 0.1129], ["Ga", 0.6667, 0.3333, 0.1129], ["Ga", 0.8333, 0.6667, 0.1129], ["Ga", 0.8333, 0.1667, 0.1129], ["N", 0.1667, 0.6667, 0.1269], ["N", 0.3333, 1.0, 0.1269], ["N", 0.1667, 0.1667, 0.1269], ["N", 0.3333, 0.5, 0.1269], ["N", 0.5, 0.8333, 0.1269], ["N", 0.5, 0.3333, 0.1269], ["N", 0.6667, 0.6667, 0.1269], ["N", 0.8333, 1.0, 0.1269], ["N", 0.6667, 0.1667, 0.1269], ["N", 0.8333, 0.5, 0.1269], ["N", 0.0, 0.8333, 0.1269], ["N", 1.0, 0.3333, 0.1269], ["Ga", 0.1667, 0.6667, 0.1694], ["Ga", 0.3333, 1.0, 0.1694], ["Ga", 0.1667, 0.1667, 0.1694], ["Ga", 0.3333, 0.5, 0.1694], ["Ga", 0.5, 0.8333, 0.1694], ["Ga", 0.5, 0.3333, 0.1694], ["Ga", 0.6667, 0.6667, 0.1694], ["Ga", 0.8333, 1.0, 0.1694], ["Ga", 0.6667, 0.1667, 0.1694], ["Ga", 0.8333, 0.5, 0.1694], ["Ga", 0.0, 0.8333, 0.1694], ["Ga", 1.0, 0.3333, 0.1694], ["N", 0.0, 0.5, 0.1833], ["N", 0.1667, 0.8333, 0.1833], ["N", 0.0, 0.0, 0.1833], ["N", 0.1667, 0.3333, 0.1833], ["N", 0.3333, 0.6667, 0.1833], ["N", 0.3333, 0.1667, 0.1833], ["N", 0.5, 0.5, 0.1833], ["N", 0.6667, 0.8333, 0.1833], ["N", 0.5, 0.0, 0.1833], ["N", 0.6667, 0.3333, 0.1833], ["N", 0.8333, 0.6667, 0.1833], ["N", 0.8333, 0.1667, 0.1833], ["Ga", 0.0, 0.5, 0.2259], ["Ga", 0.1667, 0.8333, 0.2259], ["Ga", 0.0, 0.0, 0.2259], ["Ga", 0.1667, 0.3333, 0.2259], ["Ga", 0.3333, 0.6667, 0.2259], ["Ga", 0.3333, 0.1667, 0.2259], ["Ga", 0.5, 0.5, 0.2259], ["Ga", 0.6667, 0.8333, 0.2259], ["Ga", 0.5, 0.0, 0.2259], ["Ga", 0.6667, 0.3333, 0.2259], ["Ga", 0.8333, 0.6667, 0.2259], ["Ga", 0.8333, 0.1667, 0.2259], ["N", 0.1667, 0.6667, 0.2398], ["N", 0.3333, 1.0, 0.2398], ["N", 0.1667, 0.1667, 0.2398], ["N", 0.3333, 0.5, 0.2398], ["N", 0.5, 0.8333, 0.2398], ["N", 0.5, 0.3333, 0.2398], ["N", 0.6667, 0.6667, 0.2398], ["N", 0.8333, 1.0, 0.2398], ["N", 0.6667, 0.1667, 0.2398], ["N", 0.8333, 0.5, 0.2398], ["N", 0.0, 0.8333, 0.2398], ["N", 1.0, 0.3333, 0.2398], ["H", 0.3333, 1.0, 0.262], ["H", 0.1667, 0.1667, 0.262], ["H", 0.3333, 0.5, 0.262], ["H", 0.5, 0.8333, 0.262], ["H", 0.6667, 0.6667, 0.262], ["H", 0.6667, 0.1667, 0.262], ["H", 0.8333, 0.5, 0.262], ["H", 0.0, 0.8333, 0.262], ["H", 1.0, 0.3333, 0.262], ["O", 0.7015, 0.1533, 0.7848], ["O", 0.4528, 0.5379, 0.9017], ["Ta", 0.1426, 0.7756, 0.8498], ["Ta", 0.6605, 0.6394, 0.6771], ["O", 0.545, 0.7029, 0.6977], ["Ta", 0.5124, 0.4283, 0.8095], ["O", 0.4819, 0.2528, 0.8998], ["O", 0.3455, 0.2918, 0.7897], ["O", 0.909, 0.1095, 0.8133], ["O", 0.159, 0.6219, 0.8567], ["O", 0.1781, 0.2455, 0.7211], ["Y", 0.7231, 0.2106, 0.677], ["O", 0.4446, 0.7314, 0.8528], ["O", 0.1833, 0.5211, 0.7001], ["O", 0.8695, 0.792, 0.7015], ["O", 0.9806, 0.485, 0.9595], ["O", 0.6415, 0.8181, 0.6502], ["O", 0.8256, 0.5382, 0.7435], ["O", 0.6886, 0.8722, 0.9615], ["Ta", 0.8696, 0.857, 0.8571], ["O", 0.1097, 0.7349, 0.7479], ["O", 0.996, 0.6619, 0.9185], ["O", 0.2909, 0.6589, 0.9624], ["O", 0.8758, 0.8564, 0.8171], ["O", 0.5761, 0.0798, 0.8443], ["Ta", 0.113, 0.3253, 0.6934], ["O", 0.1332, 0.4924, 0.9139], ["Ta", 0.9492, 0.7174, 0.7338], ["Ta", 0.9617, 0.1742, 0.8612], ["Y", 0.2582, 0.1241, 0.8814], ["O", 0.1021, 0.3141, 0.9604], ["O", 0.6762, 0.528, 0.9149], ["O", 0.0029, 0.9682, 0.9618], ["Ta", 0.6676, 0.067, 0.7445], ["O", 0.4906, 0.1506, 0.6976], ["O", 0.8408, 0.2451, 0.8489], ["O", 0.1586, 0.8108, 0.8112], ["Ta", 0.4315, 0.3498, 0.9296], ["Ta", 0.4901, 0.6949, 0.8148], ["O", 0.8486, 0.816, 0.9084], ["O", 0.6957, 0.2501, 0.7316], ["O", 0.5145, 0.9902, 0.9606], ["Y", 0.4768, 0.9095, 0.8779], ["O", 0.2937, 0.9446, 0.8639], ["Ta", 0.3525, 0.0216, 0.6765], ["Ta", 0.1682, 0.6533, 0.676], ["O", 0.8061, 0.1315, 0.6478], ["O", 0.3061, 0.7797, 0.9083], ["Ta", 0.9882, 0.3306, 0.9333], ["O", 0.4039, 0.4986, 0.8314], ["Ta", 0.0132, 0.8506, 0.6717], ["O", 0.8547, 0.6692, 0.9613], ["O", 0.0067, 0.9824, 0.6489], ["O", 0.05, 0.528, 0.6488], ["Ta", 0.9062, 0.9731, 0.7826], ["Ta", 0.5173, 0.8372, 0.6772], ["Ta", 0.2699, 0.195, 0.754], ["O", 0.4404, 0.3184, 0.734], ["Y", 0.2869, 0.8453, 0.7736], ["O", 0.5337, 0.524, 0.6505], ["Ta", 0.6332, 0.3824, 0.7373], ["O", 0.8165, 0.1666, 0.957], ["O", 0.5967, 0.8338, 0.9102], ["O", 0.9548, 0.2026, 0.9023], ["O", 0.6357, 0.9919, 0.7033], ["O", 0.4962, 0.9898, 0.6517], ["O", 0.5763, 0.3651, 0.8394], ["O", 0.3395, 0.8325, 0.6933], ["O", 0.1493, 0.9654, 0.912], ["O", 0.0822, 0.1034, 0.7726], ["O", 0.7922, 0.0022, 0.7558], ["Ta", 0.8125, 0.5042, 0.9357], ["O", 0.2899, 0.0436, 0.757], ["O", 0.3682, 0.2138, 0.9588], ["O", 0.4882, 0.4989, 0.9583], ["O", 0.9117, 0.8265, 0.7604], ["O", 0.3593, 0.6968, 0.7917], ["O", 0.9687, 0.7546, 0.8615], ["O", 0.4957, 0.941, 0.7542], ["O", 0.2622, 0.2816, 0.9112], ["O", 0.0382, 0.0383, 0.8633], ["O", 0.3433, 0.6938, 0.6516], ["O", 0.337, 0.1306, 0.648], ["O", 0.931, 0.259, 0.7007], ["Ta", 0.1771, 0.6731, 0.9348], ["Y", 0.6648, 0.2705, 0.875], ["O", 0.6777, 0.6986, 0.8642], ["O", 0.1463, 0.8074, 0.9599], ["O", 0.1713, 0.9703, 0.6953], ["O", 0.6145, 0.394, 0.777], ["Ta", 0.6566, 0.9989, 0.9391], ["Ta", 0.0037, 0.8456, 0.9345], ["Ta", 0.7179, 0.0838, 0.8201], ["O", 0.6866, 0.3726, 0.9618], ["O", 0.1532, 0.3153, 0.6543], ["O", 0.6533, 0.5106, 0.7039], ["O", 0.7859, 0.9795, 0.8608], ["Ta", 0.6358, 0.6853, 0.9033], ["O", 0.1435, 0.3105, 0.8551], ["O", 0.8352, 0.373, 0.9117], ["O", 0.6009, 0.6205, 0.7968], ["Y", 0.2788, 0.5187, 0.8718], ["O", 0.6359, 0.892, 0.8096], ["O", 0.1566, 0.8195, 0.6493], ["O", 0.8283, 0.6932, 0.6506], ["O", 0.6992, 0.3477, 0.65], ["O", 0.0264, 0.684, 0.6945], ["O", 0.6309, 0.0856, 0.9048]]}, "structure_after_r2scan": {"lattice_angstrom": [[9.567, 5.524, 0.0], [-9.567, 5.524, 0.0], [0.0, 0.0, 45.989]], "sites_fractional": [["Ga", 0.002, 0.4996, 0.6094], ["Ga", 0.1682, 0.8314, 0.6078], ["Ga", 0.0007, 0.0008, 0.6088], ["Ga", 0.1629, 0.3295, 0.6135], ["Ga", 0.3362, 0.6682, 0.6105], ["Ga", 0.3349, 0.1645, 0.6095], ["Ga", 0.5026, 0.4998, 0.6105], ["Ga", 0.6685, 0.8354, 0.6095], ["Ga", 0.5032, 0.0014, 0.6099], ["Ga", 0.6705, 0.3346, 0.6118], ["Ga", 0.8323, 0.6667, 0.6094], ["Ga", 0.8312, 0.1639, 0.6103], ["N", 0.1704, 0.6662, 0.5955], ["N", 0.3351, 0.9977, 0.5955], ["N", 0.1687, 0.1686, 0.597], ["N", 0.3322, 0.4975, 0.5986], ["N", 0.5012, 0.8337, 0.5961], ["N", 0.5015, 0.3337, 0.5969], ["N", 0.6667, 0.6673, 0.5959], ["N", 0.8346, 0.9979, 0.5955], ["N", 0.6655, 0.1667, 0.5956], ["N", 0.8372, 0.5033, 0.5964], ["N", 0.001, 0.8325, 0.5957], ["N", 0.0014, 0.3323, 0.5968], ["Ga", 0.1673, 0.6664, 0.5534], ["Ga", 0.3342, 0.9999, 0.5534], ["Ga", 0.1672, 0.1678, 0.5541], ["Ga", 0.3326, 0.4991, 0.5548], ["Ga", 0.5, 0.8337, 0.5537], ["Ga", 0.5009, 0.3335, 0.5542], ["Ga", 0.6667, 0.6669, 0.5536], ["Ga", 0.8332, 0.9999, 0.5535], ["Ga", 0.6664, 0.1669, 0.5538], ["Ga", 0.8337, 0.5001, 0.5539], ["Ga", 0.9997, 0.833, 0.5534], ["Ga", 0.0004, 0.3328, 0.5543], ["N", 0.0, 0.5, 0.5397], ["N", 0.1667, 0.8333, 0.5397], ["N", 0.0, 0.0, 0.5397], ["N", 0.1667, 0.3333, 0.5397], ["N", 0.3333, 0.6667, 0.5397], ["N", 0.3333, 0.1667, 0.5397], ["N", 0.5, 0.5, 0.5397], ["N", 0.6667, 0.8333, 0.5397], ["N", 0.5, 0.0, 0.5397], ["N", 0.6667, 0.3333, 0.5397], ["N", 0.8333, 0.6667, 0.5397], ["N", 0.8333, 0.1667, 0.5397], ["Ga", 0.0, 0.5, 0.4971], ["Ga", 0.1667, 0.8333, 0.4971], ["Ga", 0.0, 0.0, 0.4971], ["Ga", 0.1667, 0.3333, 0.4971], ["Ga", 0.3333, 0.6667, 0.4971], ["Ga", 0.3333, 0.1667, 0.4971], ["Ga", 0.5, 0.5, 0.4971], ["Ga", 0.6667, 0.8333, 0.4971], ["Ga", 0.5, 0.0, 0.4971], ["Ga", 0.6667, 0.3333, 0.4971], ["Ga", 0.8333, 0.6667, 0.4971], ["Ga", 0.8333, 0.1667, 0.4971], ["N", 0.1667, 0.6667, 0.4832], ["N", 0.3333, 1.0, 0.4832], ["N", 0.1667, 0.1667, 0.4832], ["N", 0.3333, 0.5, 0.4832], ["N", 0.5, 0.8333, 0.4832], ["N", 0.5, 0.3333, 0.4832], ["N", 0.6667, 0.6667, 0.4832], ["N", 0.8333, 1.0, 0.4832], ["N", 0.6667, 0.1667, 0.4832], ["N", 0.8333, 0.5, 0.4832], ["N", 0.0, 0.8333, 0.4832], ["N", 1.0, 0.3333, 0.4832], ["Ga", 0.1667, 0.6667, 0.4407], ["Ga", 0.3333, 1.0, 0.4407], ["Ga", 0.1667, 0.1667, 0.4407], ["Ga", 0.3333, 0.5, 0.4407], ["Ga", 0.5, 0.8333, 0.4407], ["Ga", 0.5, 0.3333, 0.4407], ["Ga", 0.6667, 0.6667, 0.4407], ["Ga", 0.8333, 1.0, 0.4407], ["Ga", 0.6667, 0.1667, 0.4407], ["Ga", 0.8333, 0.5, 0.4407], ["Ga", 0.0, 0.8333, 0.4407], ["Ga", 1.0, 0.3333, 0.4407], ["N", 0.0, 0.5, 0.4268], ["N", 0.1667, 0.8333, 0.4268], ["N", 0.0, 0.0, 0.4268], ["N", 0.1667, 0.3333, 0.4268], ["N", 0.3333, 0.6667, 0.4268], ["N", 0.3333, 0.1667, 0.4268], ["N", 0.5, 0.5, 0.4268], ["N", 0.6667, 0.8333, 0.4268], ["N", 0.5, 0.0, 0.4268], ["N", 0.6667, 0.3333, 0.4268], ["N", 0.8333, 0.6667, 0.4268], ["N", 0.8333, 0.1667, 0.4268], ["Ga", 0.0, 0.5, 0.3842], ["Ga", 0.1667, 0.8333, 0.3842], ["Ga", 0.0, 0.0, 0.3842], ["Ga", 0.1667, 0.3333, 0.3842], ["Ga", 0.3333, 0.6667, 0.3842], ["Ga", 0.3333, 0.1667, 0.3842], ["Ga", 0.5, 0.5, 0.3842], ["Ga", 0.6667, 0.8333, 0.3842], ["Ga", 0.5, 0.0, 0.3842], ["Ga", 0.6667, 0.3333, 0.3842], ["Ga", 0.8333, 0.6667, 0.3842], ["Ga", 0.8333, 0.1667, 0.3842], ["N", 0.1667, 0.6667, 0.3703], ["N", 0.3333, 1.0, 0.3703], ["N", 0.1667, 0.1667, 0.3703], ["N", 0.3333, 0.5, 0.3703], ["N", 0.5, 0.8333, 0.3703], ["N", 0.5, 0.3333, 0.3703], ["N", 0.6667, 0.6667, 0.3703], ["N", 0.8333, 1.0, 0.3703], ["N", 0.6667, 0.1667, 0.3703], ["N", 0.8333, 0.5, 0.3703], ["N", 0.0, 0.8333, 0.3703], ["N", 1.0, 0.3333, 0.3703], ["H", 0.3333, 1.0, 0.3481], ["H", 0.1667, 0.1667, 0.3481], ["H", 0.3333, 0.5, 0.3481], ["H", 0.5, 0.8333, 0.3481], ["H", 0.6667, 0.6667, 0.3481], ["H", 0.6667, 0.1667, 0.3481], ["H", 0.8333, 0.5, 0.3481], ["H", 0.0, 0.8333, 0.3481], ["H", 1.0, 0.3333, 0.3481], ["Ga", 0.9972, 0.4995, 0.001], ["Ga", 0.1638, 0.8313, 0.0002], ["Ga", 0.9999, 0.9989, 0.0006], ["Ga", 0.1611, 0.3318, 0.9991], ["Ga", 0.3296, 0.6646, 0.001], ["Ga", 0.3363, 0.1724, 0.998], ["Ga", 0.4989, 0.5, 0.9977], ["Ga", 0.6678, 0.8349, 0.0002], ["Ga", 0.4975, 0.9974, 0.0007], ["Ga", 0.6655, 0.3358, 0.0011], ["Ga", 0.8339, 0.6681, 0.0013], ["Ga", 0.8316, 0.1668, 0.9999], ["N", 0.1631, 0.6656, 0.0148], ["N", 0.3318, 0.0017, 0.0123], ["N", 0.1676, 0.1683, 0.0127], ["N", 0.3302, 0.4969, 0.0129], ["N", 0.4982, 0.8311, 0.0142], ["N", 0.4998, 0.3358, 0.0141], ["N", 0.665, 0.6668, 0.0132], ["N", 0.8351, 0.0033, 0.014], ["N", 0.6649, 0.1666, 0.0135], ["N", 0.8331, 0.5011, 0.0149], ["N", 0.0003, 0.8335, 0.015], ["N", 0.9958, 0.3324, 0.0142], ["Ga", 0.166, 0.6666, 0.0568], ["Ga", 0.3329, 0.0007, 0.0558], ["Ga", 0.1673, 0.1672, 0.0557], ["Ga", 0.3331, 0.4992, 0.0558], ["Ga", 0.4999, 0.8328, 0.0565], ["Ga", 0.4997, 0.334, 0.0562], ["Ga", 0.6659, 0.6662, 0.056], ["Ga", 0.8339, 0.0007, 0.0564], ["Ga", 0.6668, 0.167, 0.0563], ["Ga", 0.8336, 0.5003, 0.0569], ["Ga", 0.0002, 0.8332, 0.0568], ["Ga", 0.9996, 0.3332, 0.0565], ["N", 0.0, 0.5, 0.0704], ["N", 0.1667, 0.8333, 0.0704], ["N", 0.0, 0.0, 0.0704], ["N", 0.1667, 0.3333, 0.0704], ["N", 0.3333, 0.6667, 0.0704], ["N", 0.3333, 0.1667, 0.0704], ["N", 0.5, 0.5, 0.0704], ["N", 0.6667, 0.8333, 0.0704], ["N", 0.5, 0.0, 0.0704], ["N", 0.6667, 0.3333, 0.0704], ["N", 0.8333, 0.6667, 0.0704], ["N", 0.8333, 0.1667, 0.0704], ["Ga", 0.0, 0.5, 0.1129], ["Ga", 0.1667, 0.8333, 0.1129], ["Ga", 0.0, 0.0, 0.1129], ["Ga", 0.1667, 0.3333, 0.1129], ["Ga", 0.3333, 0.6667, 0.1129], ["Ga", 0.3333, 0.1667, 0.1129], ["Ga", 0.5, 0.5, 0.1129], ["Ga", 0.6667, 0.8333, 0.1129], ["Ga", 0.5, 0.0, 0.1129], ["Ga", 0.6667, 0.3333, 0.1129], ["Ga", 0.8333, 0.6667, 0.1129], ["Ga", 0.8333, 0.1667, 0.1129], ["N", 0.1667, 0.6667, 0.1269], ["N", 0.3333, 1.0, 0.1269], ["N", 0.1667, 0.1667, 0.1269], ["N", 0.3333, 0.5, 0.1269], ["N", 0.5, 0.8333, 0.1269], ["N", 0.5, 0.3333, 0.1269], ["N", 0.6667, 0.6667, 0.1269], ["N", 0.8333, 1.0, 0.1269], ["N", 0.6667, 0.1667, 0.1269], ["N", 0.8333, 0.5, 0.1269], ["N", 0.0, 0.8333, 0.1269], ["N", 1.0, 0.3333, 0.1269], ["Ga", 0.1667, 0.6667, 0.1694], ["Ga", 0.3333, 1.0, 0.1694], ["Ga", 0.1667, 0.1667, 0.1694], ["Ga", 0.3333, 0.5, 0.1694], ["Ga", 0.5, 0.8333, 0.1694], ["Ga", 0.5, 0.3333, 0.1694], ["Ga", 0.6667, 0.6667, 0.1694], ["Ga", 0.8333, 1.0, 0.1694], ["Ga", 0.6667, 0.1667, 0.1694], ["Ga", 0.8333, 0.5, 0.1694], ["Ga", 0.0, 0.8333, 0.1694], ["Ga", 1.0, 0.3333, 0.1694], ["N", 0.0, 0.5, 0.1833], ["N", 0.1667, 0.8333, 0.1833], ["N", 0.0, 0.0, 0.1833], ["N", 0.1667, 0.3333, 0.1833], ["N", 0.3333, 0.6667, 0.1833], ["N", 0.3333, 0.1667, 0.1833], ["N", 0.5, 0.5, 0.1833], ["N", 0.6667, 0.8333, 0.1833], ["N", 0.5, 0.0, 0.1833], ["N", 0.6667, 0.3333, 0.1833], ["N", 0.8333, 0.6667, 0.1833], ["N", 0.8333, 0.1667, 0.1833], ["Ga", 0.0, 0.5, 0.2259], ["Ga", 0.1667, 0.8333, 0.2259], ["Ga", 0.0, 0.0, 0.2259], ["Ga", 0.1667, 0.3333, 0.2259], ["Ga", 0.3333, 0.6667, 0.2259], ["Ga", 0.3333, 0.1667, 0.2259], ["Ga", 0.5, 0.5, 0.2259], ["Ga", 0.6667, 0.8333, 0.2259], ["Ga", 0.5, 0.0, 0.2259], ["Ga", 0.6667, 0.3333, 0.2259], ["Ga", 0.8333, 0.6667, 0.2259], ["Ga", 0.8333, 0.1667, 0.2259], ["N", 0.1667, 0.6667, 0.2398], ["N", 0.3333, 1.0, 0.2398], ["N", 0.1667, 0.1667, 0.2398], ["N", 0.3333, 0.5, 0.2398], ["N", 0.5, 0.8333, 0.2398], ["N", 0.5, 0.3333, 0.2398], ["N", 0.6667, 0.6667, 0.2398], ["N", 0.8333, 1.0, 0.2398], ["N", 0.6667, 0.1667, 0.2398], ["N", 0.8333, 0.5, 0.2398], ["N", 0.0, 0.8333, 0.2398], ["N", 1.0, 0.3333, 0.2398], ["H", 0.3333, 1.0, 0.262], ["H", 0.1667, 0.1667, 0.262], ["H", 0.3333, 0.5, 0.262], ["H", 0.5, 0.8333, 0.262], ["H", 0.6667, 0.6667, 0.262], ["H", 0.6667, 0.1667, 0.262], ["H", 0.8333, 0.5, 0.262], ["H", 0.0, 0.8333, 0.262], ["H", 1.0, 0.3333, 0.262], ["O", 0.7061, 0.1543, 0.785], ["O", 0.4547, 0.5377, 0.9016], ["Ta", 0.142, 0.772, 0.8498], ["Ta", 0.6635, 0.6374, 0.6776], ["O", 0.5494, 0.703, 0.6976], ["Ta", 0.516, 0.4285, 0.8104], ["O", 0.482, 0.2492, 0.9002], ["O", 0.3536, 0.2902, 0.7904], ["O", 0.9099, 0.1113, 0.8137], ["O", 0.1527, 0.6156, 0.8568], ["O", 0.1829, 0.2452, 0.721], ["Y", 0.7239, 0.2111, 0.6772], ["O", 0.4392, 0.7293, 0.8524], ["O", 0.1829, 0.5172, 0.7], ["O", 0.8703, 0.7877, 0.7015], ["O", 0.9818, 0.4851, 0.9596], ["O", 0.6428, 0.8228, 0.6499], ["O", 0.8294, 0.5482, 0.7444], ["O", 0.6873, 0.8685, 0.9611], ["Ta", 0.8689, 0.8561, 0.8569], ["O", 0.1165, 0.7264, 0.7476], ["O", 0.9966, 0.6613, 0.9184], ["O", 0.2931, 0.66, 0.9622], ["O", 0.8774, 0.8592, 0.8168], ["O", 0.5776, 0.0808, 0.8447], ["Ta", 0.1114, 0.3206, 0.6935], ["O", 0.1331, 0.4919, 0.914], ["Ta", 0.9612, 0.7232, 0.7338], ["Ta", 0.963, 0.1744, 0.8616], ["Y", 0.2594, 0.1215, 0.8813], ["O", 0.1041, 0.3145, 0.9603], ["O", 0.6783, 0.5256, 0.9143], ["O", 0.002, 0.9677, 0.9617], ["Ta", 0.6734, 0.0699, 0.7447], ["O", 0.49, 0.1451, 0.6978], ["O", 0.8414, 0.2446, 0.8496], ["O", 0.1624, 0.8075, 0.8111], ["Ta", 0.4322, 0.3469, 0.9295], ["Ta", 0.4886, 0.6935, 0.8146], ["O", 0.8505, 0.8157, 0.9082], ["O", 0.6997, 0.2534, 0.7322], ["O", 0.5162, 0.9907, 0.9606], ["Y", 0.4778, 0.9092, 0.8779], ["O", 0.2926, 0.9415, 0.8639], ["Ta", 0.3518, 0.0179, 0.6765], ["Ta", 0.17, 0.6499, 0.676], ["O", 0.8134, 0.1384, 0.6482], ["O", 0.3048, 0.7775, 0.9078], ["Ta", 0.9884, 0.3296, 0.9335], ["O", 0.4047, 0.4973, 0.8317], ["Ta", 0.0137, 0.8485, 0.6714], ["O", 0.8551, 0.6683, 0.9613], ["O", 0.0075, 0.9804, 0.6487], ["O", 0.0506, 0.5272, 0.6486], ["Ta", 0.9147, 0.9794, 0.7825], ["Ta", 0.52, 0.8371, 0.6774], ["Ta", 0.2723, 0.1962, 0.7544], ["O", 0.4472, 0.3181, 0.7356], ["Y", 0.2902, 0.8444, 0.7734], ["O", 0.5375, 0.5253, 0.6505], ["Ta", 0.6403, 0.3871, 0.7387], ["O", 0.8176, 0.1663, 0.9573], ["O", 0.5965, 0.8333, 0.91], ["O", 0.955, 0.2006, 0.9027], ["O", 0.6375, 0.9914, 0.7034], ["O", 0.4964, 0.988, 0.6515], ["O", 0.5793, 0.3653, 0.8405], ["O", 0.34, 0.8298, 0.6932], ["O", 0.1499, 0.964, 0.912], ["O", 0.0893, 0.1195, 0.7745], ["O", 0.7958, 0.0013, 0.756], ["Ta", 0.8132, 0.5035, 0.936], ["O", 0.2806, 0.0385, 0.7567], ["O", 0.3671, 0.2116, 0.9588], ["O", 0.4925, 0.4983, 0.958], ["O", 0.9366, 0.8441, 0.7598], ["O", 0.3601, 0.6937, 0.7906], ["O", 0.9677, 0.7533, 0.8602], ["O", 0.5001, 0.9476, 0.7544], ["O", 0.2642, 0.2804, 0.9109], ["O", 0.0376, 0.0378, 0.8637], ["O", 0.3438, 0.6926, 0.6515], ["O", 0.3367, 0.1281, 0.6482], ["O", 0.93, 0.2533, 0.7018], ["Ta", 0.1774, 0.6716, 0.9347], ["Y", 0.6678, 0.2704, 0.8753], ["O", 0.6777, 0.7002, 0.8647], ["O", 0.1463, 0.8069, 0.9598], ["O", 0.1702, 0.9657, 0.6957], ["O", 0.6226, 0.3978, 0.7785], ["Ta", 0.6579, 0.9988, 0.9392], ["Ta", 0.0047, 0.8454, 0.9346], ["Ta", 0.7197, 0.0835, 0.8205], ["O", 0.6862, 0.3708, 0.9618], ["O", 0.1531, 0.3139, 0.6544], ["O", 0.6537, 0.5071, 0.704], ["O", 0.7856, 0.9798, 0.8604], ["Ta", 0.6367, 0.6849, 0.9041], ["O", 0.1432, 0.3118, 0.8553], ["O", 0.837, 0.372, 0.9122], ["O", 0.601, 0.6207, 0.797], ["Y", 0.2787, 0.5193, 0.872], ["O", 0.6323, 0.8913, 0.8102], ["O", 0.1581, 0.8186, 0.6492], ["O", 0.8301, 0.6921, 0.6504], ["O", 0.6982, 0.3456, 0.6499], ["O", 0.0284, 0.6823, 0.6944], ["O", 0.6324, 0.0846, 0.9049]]}, "definitions": "The barrier for holes is the channel's valence edge less the insulator's, and that for electrons is the insulator's conduction edge less the channel's. By our own rule, the glass's valence edge passes over one filled level for every 20 anions, which in oxides usually puts it 0.2 to 0.7 eV under the highest, and with nitrogen can put it further. Its conduction edge passes over up to as many empty levels that are spread over fewer than ten atoms.", "run_times": ["r²SCAN and HSE06 on the channel's crystal (4 atoms): 11 s on 16 vCPUs (Intel Xeon).", "melt, quench and vibrations of the glass with PET-MAD, 6 runs (99 atoms): 1,159 to 2,492 s each on 4 vCPUs (AMD EPYC, Intel Xeon).", "r²SCAN relaxation of the glass in the DFT code, 6 runs (99 atoms): 208 to 518 s each on 16 vCPUs (AMD EPYC, Intel Xeon).", "levels of the glass in the DFT code, once with HSE06 and twice with dielectric-dependent PBE0, 6 runs (99 atoms): 199 to 825 s each on 16 vCPUs (AMD EPYC, Intel Xeon).", "melt and quench of the insulator on the channel with PET-MAD, 10 runs (276 atoms): 1,174 to 1,927 s each on 16 vCPUs (AMD EPYC).", "r²SCAN relaxation of the stack in the DFT code, 10 runs (366 atoms): 521 to 1,142 s each on 16 vCPUs (Intel Xeon)."]}